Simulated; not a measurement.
{"formula": "In7GaP8", "space_group": "F-43m", "property": "electronic permittivity and Born charges", "method": {"name": "HSE06 perturbation theory, with the ions held, on the structure from r²SCAN+rVV10", "program": "dft", "known_error": "In our tests of HSE06 on 19 crystals without moments, the electronic permittivity was typically 2% from the measured one, and at worst 35% too low."}, "notes": ["The indices and the reflectance, at normal incidence, hold well below the gap and above the vibrations, and the polarisability is by Clausius and Mossotti's relation.", "Tensors have x along a and y in the plane of a and b, and a Born tensor is that of the atom at its site's listed position, with a row for each direction of the field. An element's sites are numbered in the structure's order.", "The structure's stability wasn't tested in HSE06."], "caution": "Some of these results are doubtful; see the notes after them.", "values": {"electronic_permittivity": 9.11, "refractive_index": 3.02, "principal_refractive_indices": [3.019, 3.019, 3.019], "birefringence": 0.0, "reflectance_below_the_gap": 0.252, "electronic_polarisability_Å3_per_formula_unit": 69.1, "electronic_permittivity_tensor": [[9.11, 0, 0], [0, 9.11, 0], [0, 0, 9.11]], "born_charges_e": [{"site": "In1", "mean": 2.53}, {"site": "In2", "mean": 2.55, "tensor": [[2.44, 0, 0], [0, 2.61, -0.03], [0, -0.03, 2.61]]}, {"site": "Ga", "mean": 2.47}, {"site": "P1", "mean": -2.52, "tensor": [[-2.52, -0.12, -0.12], [-0.12, -2.52, -0.12], [-0.12, -0.12, -2.52]]}, {"site": "P2", "mean": -2.56, "tensor": [[-2.56, 0.02, 0.02], [0.02, -2.56, 0.02], [0.02, 0.02, -2.56]]}]}, "structure": {"cell": {"a": 11.661}, "sites": [["In", "4a", 0, 0, 0], ["In", "24g", 0.0004, 0.25, 0.25], ["Ga", "4b", 0.5, 0.5, 0.5], ["P", "16e", 0.3804, 0.3804, 0.3804], ["P", "16e", 0.875, 0.875, 0.875]], "relaxed_in": "r²SCAN+rVV10", "starting_structure": "an ordered model of a disordered alloy, made by putting other elements into a structure from the Materials Project or the Crystallography Open Database and relaxing it with the learned potential PET-OMat"}, "ground_state": {"method": "r²SCAN+rVV10", "program": "dft", "energy_above_hull_meV_per_atom": 14, "magnetic_order": "none"}, "notes_on_the_results": {"notes": ["Where the gap without exact exchange is narrow or closed, as it is here, HSE06's electronic permittivity can be far off.", "The remaining notes are on the crystal's structure and ground state.", "At its size, the gap in r²SCAN+rVV10 is typically 20 to 40% too narrow, by our tests, and can be under half the real one."]}, "run_times": {"this_property": ["HSE06 single point (16 atoms, 3×3×3 k-mesh): 18 s on 16 vCPUs (AMD EPYC).", "HSE06 DFPT permittivity and Born charges with their ground state (16 atoms, 3×3×3 k-mesh, 6×6×6 k-mesh for the field's response in a reduced basis, 2×2×2 k-mesh for the exact exchange in that response): 8.9 min on 32 vCPUs (AMD EPYC).", "Together these used 4.8 vCPU-hours."]}}